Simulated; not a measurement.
{"material": "amorphous SiO₂/largely crystalline HfO₂ with an oxide layer of 50% Mo and 50% Ta", "family": "dipole layers between amorphous silica and largely crystalline hafnia", "design": {"dopant": "Mo", "codopant": "Ta", "share": 50}, "added_cations_1e14_per_cm2": {"Mo": 3.63, "Ta": 3.63}, "method": "Learned potentials made this structure. NEP89 quenched the two films, and PET-MAD relaxed them, and then, with every mass set to 25 u, melted the middle of the stack at 5000 K, held it at 3200 K for 4.5 ps, cooled it to 1400 K in 9 ps and then to 100 K, and relaxed it. r²SCAN at 500 eV (PAW, Γ point, dipole correction) then relaxed it for up to 12 steps, towards 0.12 eV/Å. Atoms tagged 0 stayed where the potentials put them, and those tagged 2 moved as one body. The undoped stacks' and crystalline oxides' values were calculated beforehand in the DFT code, with the same PAW files. A threshold shift is the vacuum step of a blank, which is the same stack with a layer of HfO₂, less this stack's.", "check_against_measurements": "This method missed its check: for six elements, differences between mean shifts were 0.32 V off, where 0.25 was allowed and predicting no change gives 0.44. That supports a large change's direction, and not its size. The other quantities are unchecked. No measured shift was compared for Mo.", "limits": "There is no silicon channel, gate metal or fixed charge, and the layer was put at the interface by hand. The potentials have no explicit long-range electrostatics. PET-MAD's energies favour large dipoles more than r²SCAN's do, so it probably exaggerates differences between layers. The slab's free faces can set its gap. The melt's height is fixed by an assumed volume for each oxide, which the added thickness mostly repeats.", "note": "This is one small glass. Its step scatters from glass to glass by 0.6 to 1.2 V, depending on the layer, so only the mean of many is a prediction. A state's shares are as the DFT code divides it among the atoms, and another division would give other shares.", "zero_of_the_shifts": "The blank only adds HfO₂ to HfO₂, which should shift nothing, yet its vacuum step lies 0.26 ± 0.05 V from that of the stack with no layer, for an unknown cause. So the zero of these shifts is unsure by about that much, and those from the blank were mostly more negative than the measured ones.", "threshold_shift_of_all_cells_V": {"mean": -0.344, "standard_error": 0.074, "cells": 125, "mean_from_the_stack_with_no_layer": -0.078}, "r2SCAN": {"vacuum_step_hafnia_less_silica_eV": -0.066, "slab_gap_eV": 1.788, "highest_filled_state_shares": {"O": 0.95, "Si": 0.0, "Hf": 0.05, "Ta": 0.0, "Mo": 0.0}, "lowest_empty_state_shares": {"O": 0.38, "Si": 0.02, "Hf": 0.01, "Ta": 0.0, "Mo": 0.58}, "threshold_shift_V": -0.708, "largest_force_left_eV_per_angstrom": 0.171, "dopants": {"Mo": {"effective_coordination_number": 3.97, "oxygen_bond_angstrom": 1.792, "share_of_its_oxygens_on_Si": 0.22, "share_of_its_oxygens_on_Hf": 0.39}, "Ta": {"effective_coordination_number": 4.81, "oxygen_bond_angstrom": 1.921, "share_of_its_oxygens_on_Si": 0.1, "share_of_its_oxygens_on_Hf": 0.75}}, "Si_O_Si_bridges": 45, "oxygens_on_one_Si": 6, "O_O_bonds": 0}, "structure_from_the_learned_potentials": {"cell_angstrom": [10.5, 10.5, 30.0], "elements": "O O O O O O Si O O O O Si O Si O O O O O O Si Si O O O Si O O Si Si O O Si O O O Si Si O O O Si O Si O Si O O O O O Si Si Si O O Si Si O Si O Si O Si O O O Si O O O Si O O O Hf O O O Hf Hf Hf O O O Hf Hf O O O O O O O O O O O Hf O O Hf O Hf O Hf O O Hf Hf O O Hf O O Hf Hf Hf O O O O O Hf Hf Hf O O O O O O Hf O O O Hf Hf O O Hf Hf O O O Ta O O O O Ta O O O O O Mo O O Ta O Ta O O O O O O O O O Mo Mo Mo", "tags": "100011010110110101000100011010111101001101001011100110001101101100100010121122221211212212122221111112212112212121122112222121111212211211122212111111111111111111111111111111", "positions_angstrom": [[8.669, 7.391, 12.321], [0.661, 9.747, 8.006], [6.392, 0.08, 5.742], [7.056, 6.276, 7.631], [1.06, 1.506, 12.497], [6.534, 4.44, 9.467], [3.548, 4.322, 8.253], [3.533, 1.621, 14.021], [1.014, 5.761, 5.383], [2.323, 8.569, 9.805], [7.731, 8.96, 10.591], [2.032, 4.522, 5.682], [3.692, 6.91, 11.474], [6.419, 9.56, 9.8], [0.21, 8.219, 5.888], [9.091, 1.161, 11.458], [8.786, 9.761, 6.731], [3.531, 5.386, 9.444], [6.623, 9.384, 8.156], [3.448, 2.837, 8.9], [7.683, 5.137, 8.562], [3.465, 8.452, 10.976], [4.848, 4.446, 7.284], [6.923, 8.059, 5.806], [3.56, 4.6, 5.03], [10.152, 6.443, 9.328], [4.826, 4.412, 11.499], [0.083, 6.417, 7.795], [1.686, 9.951, 9.213], [8.781, 2.547, 7.756], [7.136, 5.394, 11.856], [2.328, 4.566, 11.764], [1.139, 9.002, 12.991], [2.626, 9.176, 12.227], [0.452, 0.403, 5.628], [0.388, 3.008, 10.571], [10.4, 6.648, 6.185], [6.131, 1.59, 6.309], [0.708, 5.612, 10.198], [6.13, 7.382, 13.332], [1.228, 3.154, 5.233], [0.803, 4.41, 11.254], [7.602, 1.926, 6.868], [0.953, 1.858, 6.194], [9.986, 7.931, 9.904], [5.069, 4.354, 5.677], [8.718, 5.764, 9.611], [4.963, 9.008, 10.437], [8.529, 2.118, 9.265], [2.431, 1.623, 6.804], [10.278, 2.245, 7.248], [0.172, 1.492, 11.16], [7.779, 1.648, 10.611], [3.51, 1.493, 7.996], [5.62, 2.829, 5.357], [5.017, 1.381, 7.462], [7.445, 6.543, 12.899], [6.364, 4.242, 11.07], [8.871, 6.285, 5.698], [3.579, 5.339, 11.062], [0.856, 0.437, 10.174], [7.275, 6.494, 6.04], [7.043, 2.827, 11.437], [9.157, 8.442, 11.199], [2.263, 4.556, 7.294], [8.531, 4.134, 7.624], [6.583, 0.629, 10.215], [10.399, 9.663, 6.561], [6.222, 5.468, 5.285], [3.064, 0.186, 8.805], [10.34, 9.224, 12.005], [7.186, 9.444, 6.62], [0.691, 8.324, 19.687], [4.106, 10.165, 24.957], [5.837, 6.21, 19.513], [9.527, 7.691, 20.784], [9.342, 2.518, 22.956], [7.602, 7.725, 24.912], [7.608, 10.168, 24.96], [5.853, 3.766, 24.54], [7.496, 10.172, 19.796], [7.605, 1.108, 23.435], [0.33, 10.483, 17.969], [8.096, 8.052, 19.219], [4.104, 2.472, 24.907], [4.256, 0.065, 19.611], [4.108, 6.352, 23.434], [9.355, 10.488, 23.146], [3.577, 6.682, 15.172], [4.102, 4.915, 24.965], [7.897, 6.041, 17.488], [2.348, 2.512, 22.955], [0.608, 4.912, 24.97], [9.35, 7.766, 22.954], [5.857, 10.489, 23.143], [2.354, 4.362, 19.245], [3.808, 6.287, 21.289], [7.619, 3.738, 20.358], [2.34, 2.769, 20.688], [7.969, 6.444, 21.269], [7.56, 1.232, 21.33], [5.858, 9.017, 24.532], [5.851, 2.516, 22.952], [1.641, 6.903, 15.591], [7.603, 4.917, 24.969], [0.855, 10.327, 19.847], [6.174, 1.294, 16.092], [0.598, 2.47, 24.91], [9.352, 3.767, 24.544], [7.682, 5.615, 19.455], [5.857, 5.236, 23.15], [5.739, 9.428, 20.214], [7.605, 6.355, 23.44], [4.328, 3.787, 20.476], [4.775, 4.882, 17.641], [2.359, 9.014, 24.532], [0.609, 6.349, 23.437], [7.929, 7.946, 17.222], [7.167, 3.235, 17.377], [2.364, 7.761, 22.948], [7.598, 2.474, 24.912], [4.112, 7.723, 24.905], [9.356, 5.24, 23.157], [2.312, 7.632, 20.787], [4.105, 1.103, 23.432], [9.247, 2.451, 20.741], [0.675, 6.582, 21.41], [9.356, 9.754, 20.612], [0.523, 1.299, 21.277], [0.614, 7.72, 24.904], [1.294, 5.946, 17.419], [2.357, 5.234, 23.147], [9.356, 9.019, 24.537], [7.43, 10.052, 17.73], [5.903, 1.373, 19.256], [0.606, 10.161, 24.963], [5.888, 2.569, 20.843], [4.203, 0.638, 16.032], [0.348, 3.621, 20.369], [2.353, 10.486, 23.144], [0.604, 1.102, 23.437], [2.354, 3.766, 24.54], [9.23, 0.88, 16.057], [5.858, 7.765, 22.948], [9.493, 8.58, 16.153], [5.022, 7.808, 14.83], [4.149, 1.399, 21.298], [8.688, 1.484, 18.981], [4.002, 2.569, 16.65], [2.35, 1.347, 19.383], [0.294, 9.991, 16.214], [4.407, 9.511, 14.724], [5.678, 4.261, 15.079], [3.077, 7.013, 19.007], [0.89, 10.158, 14.156], [1.246, 3.198, 14.54], [1.807, 1.62, 14.209], [1.646, 8.654, 16.367], [9.787, 5.898, 19.358], [7.821, 1.347, 17.156], [0.093, 5.484, 15.326], [4.119, 5.567, 19.5], [1.931, 0.875, 15.936], [10.245, 4.617, 12.497], [2.69, 9.577, 20.538], [10.324, 3.663, 17.689], [8.072, 5.816, 14.227], [8.93, 3.24, 14.759], [4.083, 10.188, 17.676], [1.124, 7.588, 13.761], [6.162, 7.881, 16.227], [5.484, 3.601, 16.622], [9.541, 4.693, 14.199], [0.587, 4.836, 18.629]]}, "structure_after_r2SCAN": {"cell_angstrom": [10.5, 10.5, 30.0], "elements": "O O O O O O Si O O O O Si O Si O O O O O O Si Si O O O Si O O Si Si O O Si O O O Si Si O O O Si O Si O Si O O O O O Si Si Si O O Si Si O Si O Si O Si O O O Si O O O Si O O O Hf O O O Hf Hf Hf O O O Hf Hf O O O O O O O O O O O Hf O O Hf O Hf O Hf O O Hf Hf O O Hf O O Hf Hf Hf O O O O O Hf Hf Hf O O O O O O Hf O O O Hf Hf O O Hf Hf O O O Ta O O O O Ta O O O O O Mo O O Ta O Ta O O O O O O O O O Mo Mo Mo", "tags": "100011010110110101000100011010111101001101001011100110001101101100100010121122221211212212122221111112212112212121122112222121111212211211122212111111111111111111111111111111", "positions_angstrom": [[8.934, 7.204, 12.223], [0.661, 9.747, 8.006], [6.392, 0.08, 5.742], [7.056, 6.276, 7.631], [1.122, 1.426, 12.565], [6.598, 4.439, 9.528], [3.548, 4.322, 8.253], [3.719, 1.695, 13.642], [1.014, 5.761, 5.383], [2.468, 8.511, 9.756], [7.935, 8.902, 10.574], [2.032, 4.522, 5.682], [3.809, 6.876, 11.465], [6.571, 9.488, 9.824], [0.21, 8.219, 5.888], [9.192, 1.108, 11.462], [8.786, 9.761, 6.731], [3.599, 5.384, 9.438], [6.623, 9.384, 8.156], [3.448, 2.837, 8.9], [7.683, 5.137, 8.562], [3.604, 8.41, 10.944], [4.848, 4.446, 7.284], [6.923, 8.059, 5.806], [3.56, 4.6, 5.03], [10.199, 6.396, 9.345], [4.933, 4.403, 11.522], [0.083, 6.417, 7.795], [1.733, 9.868, 9.207], [8.781, 2.547, 7.756], [7.287, 5.254, 12.012], [2.434, 4.523, 11.71], [1.393, 8.937, 13.058], [2.802, 9.169, 12.182], [0.452, 0.403, 5.628], [0.57, 2.854, 10.53], [10.4, 6.648, 6.185], [6.131, 1.59, 6.309], [0.677, 5.436, 10.167], [6.697, 7.251, 13.64], [1.228, 3.154, 5.233], [0.907, 4.269, 11.246], [7.602, 1.926, 6.868], [0.953, 1.858, 6.194], [10.223, 7.885, 9.958], [5.069, 4.354, 5.677], [8.704, 5.85, 9.578], [5.118, 8.931, 10.435], [8.572, 2.109, 9.268], [2.431, 1.623, 6.804], [10.278, 2.245, 7.248], [0.288, 1.389, 11.196], [7.877, 1.599, 10.629], [3.51, 1.493, 7.996], [5.62, 2.829, 5.357], [5.017, 1.381, 7.462], [7.882, 6.322, 13.02], [6.478, 4.201, 11.137], [8.871, 6.285, 5.698], [3.687, 5.311, 11.056], [0.908, 0.254, 10.258], [7.275, 6.494, 6.04], [7.106, 2.753, 11.447], [9.362, 8.384, 11.239], [2.263, 4.556, 7.294], [8.531, 4.134, 7.624], [6.712, 0.546, 10.253], [10.399, 9.663, 6.561], [6.222, 5.468, 5.285], [3.064, 0.186, 8.805], [10.51, 9.128, 12.165], [7.186, 9.444, 6.62], [1.562, 8.258, 19.882], [4.99, 10.076, 25.156], [6.697, 6.089, 19.627], [10.398, 7.62, 20.977], [10.226, 2.429, 23.155], [8.486, 7.636, 25.111], [8.492, 10.079, 25.159], [6.737, 3.677, 24.739], [8.343, 10.094, 19.99], [8.489, 1.018, 23.634], [1.184, 10.423, 18.124], [8.933, 8.025, 19.409], [4.988, 2.383, 25.106], [5.103, 0.035, 19.809], [4.992, 6.263, 23.633], [10.239, 10.399, 23.345], [4.136, 6.7, 15.288], [4.987, 4.826, 25.164], [8.726, 6.004, 17.672], [3.232, 2.423, 23.154], [1.492, 4.823, 25.168], [10.234, 7.677, 23.153], [6.741, 10.4, 23.342], [3.168, 4.308, 19.466], [4.706, 6.229, 21.495], [8.485, 3.644, 20.569], [3.145, 2.709, 20.915], [8.846, 6.349, 21.431], [8.407, 1.144, 21.522], [6.742, 8.928, 24.731], [6.735, 2.426, 23.151], [2.192, 6.885, 15.672], [8.487, 4.828, 25.168], [1.714, 10.254, 20.012], [6.781, 1.375, 16.401], [1.482, 2.381, 25.109], [10.236, 3.678, 24.743], [8.548, 5.5, 19.637], [6.741, 5.147, 23.349], [6.572, 9.368, 20.37], [8.489, 6.266, 23.639], [5.135, 3.708, 20.77], [5.531, 4.482, 17.995], [3.243, 8.925, 24.731], [1.493, 6.26, 23.636], [8.597, 7.892, 17.444], [7.94, 3.194, 17.611], [3.248, 7.672, 23.147], [8.482, 2.385, 25.111], [4.996, 7.634, 25.104], [10.24, 5.151, 23.356], [3.188, 7.554, 20.983], [4.989, 1.014, 23.631], [10.113, 2.368, 20.974], [1.552, 6.509, 21.595], [10.236, 9.694, 20.791], [1.405, 1.22, 21.468], [1.498, 7.631, 25.103], [2.076, 5.887, 17.503], [3.241, 5.145, 23.346], [10.24, 8.93, 24.736], [8.147, 10.027, 17.924], [6.754, 1.343, 19.432], [1.49, 10.072, 25.162], [6.74, 2.51, 21.059], [4.772, 0.633, 16.174], [1.165, 3.559, 20.578], [3.237, 10.397, 23.342], [1.488, 1.013, 23.636], [3.238, 3.677, 24.739], [9.952, 0.861, 16.29], [6.742, 7.676, 23.147], [10.184, 8.524, 16.385], [5.639, 7.79, 15.104], [5.038, 1.292, 21.491], [9.523, 1.414, 19.166], [4.633, 2.626, 16.308], [3.198, 1.319, 19.588], [0.942, 9.96, 16.378], [5.133, 9.546, 14.899], [6.53, 4.4, 15.377], [3.902, 6.87, 19.204], [1.292, 10.107, 14.236], [1.477, 3.179, 14.495], [2.117, 1.567, 14.159], [2.356, 8.658, 16.375], [10.65, 5.843, 19.515], [8.559, 1.353, 17.437], [0.621, 5.458, 15.483], [4.974, 5.45, 19.732], [2.538, 0.868, 15.877], [10.461, 4.326, 12.566], [3.559, 9.503, 20.691], [11.203, 3.567, 17.898], [8.737, 5.619, 14.195], [9.345, 3.193, 15.177], [4.759, 10.287, 17.839], [1.52, 7.542, 13.853], [6.759, 7.794, 16.53], [6.238, 3.438, 16.728], [10.172, 4.444, 14.421], [1.454, 4.793, 18.778]]}, "run_times": ["melt and quench of 2 cells with the learned potential PET-MAD, 64 runs (174 atoms): 3,138 to 5,772 s each on 4 vCPUs (AMD EPYC, Intel Xeon).", "r²SCAN relaxation, 128 runs (174 atoms): 139 to 947 s each on 16 vCPUs (AMD EPYC, Intel Xeon).", "HSE06 single point, 4 runs (174 atoms): 534 to 1,585 s each on 16 vCPUs (AMD EPYC, Intel Xeon)."]}